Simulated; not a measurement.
{"formula": "K2PtCl4", "space_group": "P4/mmm", "property": "large polarons", "method": {"name": "r²SCAN+rVV10, by Fröhlich's model and Feynman's solution of it, from the band masses, the Born charges and the vibrations at Γ, with the response to a field in r²SCAN", "program": "dft", "known_error": "In our tests on six simple semiconductors and halides, the electrons' coupling lay within 20% of the value that follows from measurements in five (listed by Devreese, arXiv:cond-mat/0004497) and was half of it in CuCl (whose measured phonon we took from memory), and holes, edges of d or f bands and compounds of Pb, Bi or Po weren't tested."}, "notes": ["Spin–orbit coupling is left out. Where an edge is made of the levels of Pt, other than s levels, it can change that carrier's mass severalfold, and the other values change with the mass.", "Masses are in electron masses, at the polar phonons' energy from each band edge, and α is the Fröhlich coupling. The model leaves out short-range forces, which can trap a carrier whatever its α.", "The remaining notes are on the crystal's structure and ground state.", "In our tests on compounds of Rh, Ir, Pd, Pt or Au with oxygen or a halogen, the gap in r²SCAN+rVV10 was typically 30 to 50% narrower than HSE06's, which may itself be too wide.", "With spin–orbit coupling a gap in r²SCAN+rVV10 is usually too narrow, so it needn't be nearer the real one than the gap without."], "values": {"electron_frohlich_coupling": 3.99, "electron_polaron_binding_meV": 84, "electron_polaron_mass_m_e": 2.7, "hole_frohlich_coupling": null, "hole_polaron_binding_meV": null, "hole_polaron_mass_m_e": null, "mean_longitudinal_polar_phonon_meV": 20}, "structure": {"cell": {"a": 6.958, "c": 4.045}, "sites": [["K", "2e", 0, 0.5, 0.5], ["Pt", "1a", 0, 0, 0], ["Cl", "4j", 0.2351, 0.2351, 0]], "relaxed_in": "r²SCAN+rVV10", "starting_structure": "a measured one from the Crystallography Open Database"}, "ground_state": {"method": "r²SCAN+rVV10", "program": "dft", "energy_above_hull_meV_per_atom": 16, "magnetic_order": "none"}, "notes_on_the_results": {"notes": ["ε∞ is 2.74 and ε₀ is 4.65, and 1/ε∞ − 1/ε₀, as a mean over directions, is 0.149. The longitudinal polar modes that screen most lie between 13 and 40 meV. One mean stands for them only roughly.", "Electrons, at M: the conductivity mass is 0.85, and α uses ⟨√m⟩² = 1.0. Summed over the polar modes, α is 3.99, and with a mean phonon of 20 meV the length √(ħ/2mω) is 13.8 Å. The polaron is bound by 83.7 meV, and its mass is 2.7. With the band's anisotropy, the coupling adds to the polaron's mass, to first order, as α = 4.85 would in a round band. By direction and band, the masses run from about 0.60 to 5.1 or more, so one mass stands for them only roughly.", "Holes, at A: the conductivity mass is 1.3, and α uses ⟨√m⟩² = 4.6. Summed over the polar modes, α is 8.61, and with a mean phonon of 19 meV the length √(ħ/2mω) is 6.5 Å. The polaron is bound by 210 meV, and its mass is 270. With the band's anisotropy, the coupling adds to the polaron's mass, to first order, as α = 16.09 would in a round band. By direction and band, the masses run from about 0.64 to 41 or more, so one mass stands for them only roughly. The polaron's binding and mass are unsure, since so strongly coupled a carrier may well trap itself and hop, which a large polaron's model doesn't describe. The conductivity mass and the polaron's mass are unsure, since they depend on how the band is interpolated and averaged between the calculated directions. None of these numbers for the holes counts as a value, since in r²SCAN+rVV10 another valley at X, or a flat stretch of the band, lies within 0.05 eV of their edge, and the model leaves that out.", "Each band within 0.12 eV of an edge is calculated out to 0.4 Å⁻¹ from it, and interpolated smoothly between the calculated directions. The conductivity mass is from the carriers' mean squared speed in those bands, by Boltzmann's weights. Their kT is set to two fifths of the phonons' energy, so that a parabolic band's current would be carried at that energy.", "For the coupling and the range of masses, a band is taken as a parabola in each direction, which understates α and the polaron's mass where it flattens further out. Where it doesn't reach the phonons' energy, the parabola is fitted where it comes nearest to that, and is rough. In the coupling, a split-off band counts by its Boltzmann factor at 300 K, or is left out if it's over 0.04 eV away and flat in some direction. A polaron's mass is the conductivity mass times the factor that Feynman's whole solution gives for the ellipsoid that best fits its band."]}, "run_times": {"this_property": ["r²SCAN+rVV10 finite-difference Γ-point phonons with their ground state (7 atoms, 72 k-points): 14 s on 16 vCPUs (AMD EPYC).", "r²SCAN DFPT permittivity and Born charges with their ground state (7 atoms, 72 k-points, further k-points of its own for the field's response): 14 s on 4 vCPUs (AMD EPYC).", "r²SCAN+rVV10 single point with band energies, 8 runs (7 atoms, 48 k-points): from 5 s (bands at 5 k-points) to 12 s (bands at 49 k-points) on 4 vCPUs (AMD EPYC), summing to 63 s.", "Together these used 8.9 vCPU-minutes."]}}